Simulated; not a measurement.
{"step": "Si3H8* → SiH3SiH2SiH2* + H*", "covered_by": "CO*, 6 in the cell, or 6.2 a nm²", "face": "CsCl-type RuSi(110)", "about": "Part of a network of reactions for the thermal atomic layer deposition of RuSi on itself. The slab was cut from the crystal at rev-vdW-DF2's lattice (a = 2.931 Å), and is 6.3 Å thick, with its lowest 50% of atoms held and Ru and Si outermost. In rev-vdW-DF2 it had the lowest surface energy of 8 endings of 5 low-index faces that aren't polar, each in its smallest cell, at chemical potentials midway between those of the film's equilibria with its two neighbouring solids. In rev-vdW-DF2's tests of this slab with Cl, CO and an adatom, a finer k-mesh than the energies' moved an energy of adsorption by up to 0.03 eV (1.5%), a wider cell (where the site was the same) by 0.02 eV (1.1%), and more held layers by 0.04 eV (2.2%), where the percentages are of those energies' mean size. The film is taken to be this form of the crystal, though it may grow in another, or be amorphous.", "method": "Plane-wave PAW DFT in our DFT code. rev-vdW-DF2 made the structures and vibrations, from starts that learned potentials proposed, and r²SCAN+rVV10, optB88-vdW and RPBE are single points on those structures. optB88-vdW is close kin to rev-vdW-DF2, so their agreement shows little. RPBE has no dispersion, so it binds large fragments too weakly, to the slab and to each other. A star marks what is adsorbed. Energies are electronic, with no zero-point energy unless they say so. PET-MAD ran with D3 dispersion. The slab is Ru32Si32, with its lowest 32 atoms held, in a cell of 0.97 nm² by 25 Å, with a dipole correction. Its k-mesh is 2×2 shifted for structures and 3×3 for energies, which are extrapolated from a Gaussian smearing of 0.2 eV. Each energy had a search for lower electronic states. rev-vdW-DF2's also tested for a magnet, and the other methods have spin only where it found one. In a bond or a structure the slab's atoms are marked (s) and the layer's (l), and z is from the slab's highest atom under the layer alone. Atoms count as bonded within 1.22 times the sum of their covalent radii plus 0.1 Å, and hollows of different stacking aren't told apart. Wavenumbers are with the slab held still, so by the reduced mass the stretch of a bond to one of its atoms is too low, by up to about half where that atom is much the lighter. The layer is held still too, so the stretch of a heavy atom's bond to one of its light atoms can be several times too low. The layer's copies are spectators, and whatever the equation names is added to them. Every structure has that same count, which stay whole on the slab but are arranged anew, and its energy is taken against the layer alone, as its own search arranged it, which needn't be the lowest way. What is added can squeeze the spectators into the rest of a small cell, which can cost more than on a wide face at this coverage. Only a metal atom that is added, bare or in a complex, may bond to spectators, and not if one of its ligands is their like. Any other bond to one counts as another species, and so as another step. Whether such a layer would form, or last at a process's temperature, isn't tested here. Each reactant and product is at its lowest found, in a cell of its own with the whole layer. But Si3H8* was sought by landing the free molecule, so a lower form may lie behind a barrier. A path may pass through such a form, and the values still count from the given one.", "the_layer_alone_in_rev-vdW-DF2": {"copies_by_their_bonds": {"C to 1 Ru": 6}}, "search": "The learned potential PET-MAD began 18 scans and 40 guesses with the bonds half made, tried tops in 80 further arrangements of the spectators, and refined the lowest. A further search put DFT's top on the clean face among the spectators. DFT tried only the lowest few paths, and a lower one may exist. Moves between sites, of the spectators too, are taken to be faster than the step.", "known_errors": ["Against 15 barriers of small molecules on Ru, Rh, Ir and NiAl, derived from measurements (three are those of functionals that match molecular beams, one of them RPBE), the mean absolute error was 0.41 eV (46% of the mean size) in rev-vdW-DF2, 0.50 (55%) in r²SCAN+rVV10, 0.35 (39%) in optB88-vdW and 0.16 (18%) in RPBE. On average rev-vdW-DF2 put the 7 from the gas 0.56 eV (77%) too low, the 5 splittings on the surface 0.29 eV (31%) too low and the 3 recombinations 0.28 eV (22%) too high. In rev-vdW-DF2, 29 differences between them of over 0.2 eV (0.87 on average) were 58% off, and 86% had the right sign. So rev-vdW-DF2 missed our pass mark (0.2 eV and 25%, with differences under 50% off and 85% right in sign). RPBE met it. Trends between faces are barely tested. No measured case had a halogen, a precursor or a large ligand, or was on Mo or a silicide.", "That check is of clean faces. Among spectators only two values were checked, water's binding among O on Ru and CO's barrier to burning among O on Rh (with 0.44 of a layer, against the measured 0.5), and the mean absolute error was 0.18 eV (20% of the mean size) in rev-vdW-DF2, 0.33 (37%) in r²SCAN+rVV10, 0.18 (21%) in optB88-vdW and 0.27 (30%) in RPBE. These are too few for a pass.", "A lower arrangement may exist. A fragment that is no step's reactant has seldom had such a start.", "Of 161 random states and tops on covered faces, a search twice as long from another seed found one lower by over 0.1 eV for 29 (18%), by 1.12 eV at most, and only a higher one for 25. It found one for 1 of the 2 that had none.", "In 14 random cases with no spin in the narrower cells, VASP's r²SCAN+rVV10 gave the saddles' heights over their two ends within 0.008 eV of this program's on average (1.0% of their mean size), and 0.04 eV at worst."], "outcome": "The top is a saddle that was converged on DFT's forces, with a negative curvature along its mode. DFT relaxations from its two sides gave the structures before and after it. Those could stop at 0.05 eV/Å, so either may be a shelf and no true minimum.", "top_above_the_reactants_eV": {"covered": {"rev-vdW-DF2": 0.6, "r²SCAN+rVV10": 0.6, "optB88-vdW": 0.59, "RPBE": 0.65, "range": "0.06 eV, 10% of their mean size (0.01 eV without RPBE)"}, "clean": {"r²SCAN+rVV10": 0.78, "optB88-vdW": 0.65, "RPBE": 0.78}}, "top_above_the_free_molecule_eV": {"covered": {"rev-vdW-DF2": -0.6, "r²SCAN+rVV10": -0.8, "optB88-vdW": -0.5, "RPBE": 0.86, "range": "1.66 eV, 241% of their mean size (0.30 eV without RPBE)", "signs": "differ, but only by RPBE's"}, "clean": {"rev-vdW-DF2": -3.13, "r²SCAN+rVV10": -3.46, "optB88-vdW": -2.83, "RPBE": -1.58}}, "top_above_the_products_eV": {"covered": {"rev-vdW-DF2": 0.97, "r²SCAN+rVV10": 1.08, "optB88-vdW": 0.97, "RPBE": 0.93, "range": "0.15 eV, 15% of their mean size (0.11 eV without RPBE)"}, "clean": {"r²SCAN+rVV10": 0.56, "optB88-vdW": 0.49, "RPBE": 0.63}}, "reaction_energy_eV": {"covered": {"rev-vdW-DF2": -0.37, "r²SCAN+rVV10": -0.48, "optB88-vdW": -0.39, "RPBE": -0.28, "range": "0.20 eV, 53% of their mean size (0.11 eV without RPBE)", "signs": "agree"}}, "rise_of_the_top_from_the_clean_face_eV": {"r²SCAN+rVV10": 2.66, "optB88-vdW": 2.32, "RPBE": 2.44, "signs": "agree"}, "entrance": "PET-MAD pressed the molecule through the layer onto the slab and lifted it off in several ways, and DFT relaxed only the highest point of the lowest one or two, with the height of its centre held and springs that keep its bonds from stretching far, which can raise it. A point whose layer then moved by over 0.8 Å is passed over, so the easiest way in may be lower. It lay 5.4 Å from the slab, and at -0.15 eV against the free molecule in rev-vdW-DF2. So no clear barrier over the gas was seen, but the potential may hide one further in.", "rates": {"about": "By transition-state theory, at kT/h over the highest in free energy of the top and the two sides, with no tunnelling, diffusion or count of equivalent paths. Where two fragments meet, a constant is per site, and is to be multiplied by both coverages. The adsorbate's atoms vibrate harmonically on a rigid slab, with imaginary modes and those under 50 cm⁻¹ raised to that, which understates the entropy of what is loosely bound. They leave out the layer's own vibrations and the entropy of its arrangements.", "°C": [200, 300, 400], "forward": {"rev-vdW-DF2_zero_point_change_to_the_top_eV": -0.02, "rev-vdW-DF2_prefactor_over_the_top_at_300_°C_per_s": "6.2e+12", "log10_rate_constant_per_s": {"rev-vdW-DF2": [6.6, 7.7, 8.5], "r²SCAN+rVV10": [6.6, 7.7, 8.5], "optB88-vdW": [6.8, 7.8, 8.6], "RPBE": [6.1, 7.3, 8.1], "range": [0.7, 0.5, 0.5], "range_without_RPBE": [0.2, 0.1, 0.1]}}, "backward": {"rev-vdW-DF2_zero_point_change_to_the_top_eV": -0.02, "rev-vdW-DF2_prefactor_over_the_top_at_300_°C_per_s": "5.8e+12", "log10_rate_constant_per_s": {"rev-vdW-DF2": [2.6, 4.4, 5.6], "r²SCAN+rVV10": [1.4, 3.4, 4.8], "optB88-vdW": [2.6, 4.4, 5.6], "RPBE": [3.1, 4.8, 6.0], "range": [1.7, 1.4, 1.2], "range_without_RPBE": [1.2, 1.0, 0.8]}}, "from_the_gas": {"about": "Of an ideal gas that is trapped at every collision, and then either leaves or takes this step, on 15 sites a nm². It assumes a free way to where the path begins, which may be a ready hole in the layer, so the real chance may be orders of magnitude lower.", "collisions_per_site_and_s_at_10_Pa": [8400.0, 7600.0, 7000.0], "log10_chance_per_collision_if_the_way_in_is_free": {"rev-vdW-DF2": [0.0, -0.2, -0.7], "r²SCAN+rVV10": [0.0, 0.0, -0.1], "optB88-vdW": [-0.3, -0.8, -1.4], "RPBE": [-14.4, -12.8, -11.5], "range": [14.4, 12.8, 11.4], "range_without_RPBE": [0.3, 0.8, 1.3]}}}, "in_rev-vdW-DF2": {"apart": {"Si3H8*": "Si to 2 Ru and 1 Si; H to 1 Ru (×2)", "H*": "H to 1 Ru", "SiH3SiH2SiH2*": "Si to 2 Ru and 1 Si; H to 1 Ru"}, "along_the_path": {"before": {"eV_against_the_top_on_the_structures_mesh": -0.55, "parting_Si8–H9_Å": 1.79, "bonded": "Si to 2 Ru and 1 Si; H to 1 Ru (×2)"}, "top": {"eV_against_the_top_on_the_structures_mesh": 0.0, "parting_Si8–H9_Å": 3.22, "bonded": "Si to 2 Ru and 1 Si; H to 1 Ru and 1 Si; H to 1 Ru"}, "after": {"eV_against_the_top_on_the_structures_mesh": -0.2, "parting_Si8–H9_Å": 4.32, "bonded": "Si to 2 Ru and 1 Si; H to 1 Ru (×2)"}}, "at_the_top": {"bonds_to_the_slab_Å": {"Si8–Ru(s)": [2.44, 2.65], "Si8–Si(s)": [2.73], "H9–Si(s)": [1.72], "H9–Ru(s)": [1.72], "H11–Ru(s)": [1.8]}, "own_bonds_Å": {"Si1–H2": 1.49, "Si1–H3": 1.49, "Si1–H4": 1.49, "Si1–Si5": 2.35, "Si5–H6": 1.5, "Si5–H7": 1.49, "Si5–Si8": 2.35, "Si8–H10": 1.51, "Si8–H11": 1.66}, "bader_charge_e": -0.22, "bader_charges_e": {"Si1": 2.03, "Si5": 1.31, "Si8": 1.09}, "work_function_eV": {"the_layer_alone": 5.67, "with_it": 5.13}, "wavenumbers_cm-1": "387i 47 52 72 93 116 166 187 246 330 392 410 443 482 488 640 652 677 759 841 888 914 917 1045 1257 1409 1454 2055 2132 2155 2167 2179 2184", "to_the_nearest_spectators_Å": ["H9–C(l) 2.19", "H7–C(l) 2.77", "H11–C(l) 2.82"], "structure_Å": "Si1 0.00 0.00 5.07; H2 -1.37 0.39 5.51; H3 0.85 -0.27 6.27; H4 -0.08 -1.23 4.23; Si5 0.90 1.75 3.79; H6 0.90 3.05 4.53; H7 2.29 1.46 3.33; Si8 -0.47 2.13 1.91; H9 0.77 4.95 0.98; H10 -1.71 2.75 2.51; H11 -1.04 0.59 1.66; Si(s) -1.96 3.13 -0.13; Ru(s) 0.49 2.90 -0.19; Ru(s) -1.14 0.58 -0.13; Si(s) -0.35 5.51 -0.20; Ru(s) 2.22 5.33 0.13; C(l) 2.74 5.16 1.94; C(l) 4.41 0.52 1.82; C(l) -2.78 -1.62 1.89"}}, "notes": ["In RPBE the reactant lies above the free molecule at this structure, so barriers and rates from that state mean little there."], "doubts": ["Some of these results are doubtful; see the notes after them."], "notes_on_the_results": {"doubts": ["On PET-MAD 10 of 56 starts of Si3H8* broke up, so it may split where it reaches the slab, as most of those starts put it in a ready hole in the layer. Its state is only the lowest that stayed whole.", "On PET-MAD 82 of 112 starts of Si3H8* on the clean face broke up, so it may split as it lands. Its state is only the lowest that stayed whole.", "The clean face's top moves an atom of the slab by 0.83 Å, so it doesn't simply lie on the face as that was cut."]}, "run_times": ["a search for a fragment's layers with the learned potential PET-MAD (92 atoms): 1,372 s on 16 vCPUs (AMD EPYC).", "anneals by molecular dynamics, and relaxations with a learned potential, and not DFT (76 atoms): 104 s on one shared H100.", "relaxations with a learned potential, and not DFT (76 atoms): 1 s on one shared H100.", "rev-vdW-DF2 relaxation of a slab in our DFT code, 5 runs (76 atoms): 76 to 120 s each on 16 vCPUs (AMD EPYC, Intel Xeon).", "rev-vdW-DF2 single point on a slab in our DFT code, with a search for lower electronic states, 4 runs (76 to 87 atoms): 21 to 560 s each on 16 vCPUs (AMD EPYC, Intel Xeon).", "a search for a fragment's poses with the learned potential PET-MAD (75 atoms): 944 s on 16 vCPUs (AMD EPYC).", "a search for a step's saddles with the learned potential PET-MAD, 3 runs (75 to 87 atoms): 314 to 1,290 s each on 16 vCPUs (AMD EPYC, Intel Xeon).", "a search for a fragment's poses among spectators with the learned potential PET-MAD (87 atoms): 943 s on 16 vCPUs (Intel Xeon).", "rev-vdW-DF2 search for a saddle and its ends in our DFT code, with the learned potential PET-MAD choosing the steps, 2 runs (87 atoms): 367 to 2,693 s each on 16 vCPUs (AMD EPYC, Intel Xeon).", "r²SCAN+rVV10 single point on a slab in our DFT code, with a search for lower electronic states, 2 runs (76 to 87 atoms): 108 to 222 s each on 16 vCPUs (AMD EPYC, Intel Xeon).", "optB88-vdW single point on a slab in our DFT code, with a search for lower electronic states, 2 runs (76 to 87 atoms): 35 to 50 s each on 16 vCPUs (AMD EPYC, Intel Xeon).", "RPBE single point on a slab in our DFT code, with a search for lower electronic states, 2 runs (76 to 87 atoms): 74 to 107 s each on 16 vCPUs (Intel Xeon).", "rev-vdW-DF2 force constants of an adsorbate by finite differences in our DFT code, 2 runs (87 atoms): 259 to 701 s each on 16 vCPUs (AMD EPYC, Intel Xeon)."]}